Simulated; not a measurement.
{"formula": "NaPaNpSe4", "space_group": "Imma", "property": "electric field gradients and quadrupole couplings", "method": {"name": "r²SCAN+rVV10", "program": "dft", "known_error": "In our tests on 74 crystals, none a known magnet or with a U, 83 quadrupole couplings lay typically 10% from the measured ones, but small ones can be far off, and in four salts with nearly degenerate d orbitals Fe's Mössbauer splittings were mostly 1.6 to 3 times too large."}, "notes": ["The gradients are for atoms at rest. Vzz is the tensor's principal value of largest size. A coupling is the size of eQVzz/h, for the isotope's tabulated quadrupole moment Q (Stone, IAEA, INDC(NDS)-0833, 2021). A site's number counts its element's sites in the structure's order.", "Spin–orbit coupling is left out, which can move the gradients at and beside Pa and Np. In our tests it moved some heavy elements' by next to nothing, and Bi's in Bi₂Se₃ by over half.", "The gradients are those of the magnetic state, whose order, uneven filling of the orbitals or slight distortion can give a site a gradient or an asymmetry that the structure's symmetry forbids. Where it makes a site's atoms differ, the largest is given. An NQR line leaves out the hyperfine field of that order, which would split it.", "The remaining notes are on the crystal's structure and ground state.", "Few compounds of Pa have been made, so a missing competing phase is likelier than usual.", "A partly filled 5f shell has several states in r²SCAN, and a calculation can end in one that is up to 0.1 eV per atom above the lowest, with another gap and another ranking of the magnetic orders.", "The ground state's moments on protactinium and neptunium are the spins alone, without the orbital moments that spin–orbit coupling brings. The real moments on protactinium and neptunium, and their order, may be quite different, or they may vanish.", "r²SCAN puts the filled 5f levels of protactinium and neptunium too high and the empty ones too low, so the real gap may be much wider than r²SCAN's.", "The ground state's two gaps alone don't show whether spin–orbit coupling has inverted the bands.", "With spin–orbit coupling a gap in r²SCAN+rVV10 is usually too narrow, unless the bands are inverted, so it needn't be nearer the real one than the gap without.", "r²SCAN+rVV10 can choose the wrong magnetic order, or give one to a crystal that really has none."], "values": {"sites": {"Na": {"Vzz_1e21_V_per_m2": -0.088, "asymmetry": 0.4, "Vzz_axis": "along a", "isotope": "23Na", "quadrupole_coupling_size_MHz": 0.221, "highest_NQR_line_MHz": 0.114}, "Pa": {"Vzz_1e21_V_per_m2": null}, "Np": {"Vzz_1e21_V_per_m2": null}, "Se1": {"Vzz_1e21_V_per_m2": -0.56, "asymmetry": 0.71}, "Se2": {"Vzz_1e21_V_per_m2": -0.72, "asymmetry": 0.64}}}, "structure": {"cell": {"a": 8.574, "b": 8.599, "c": 12.079}, "sites": [["Na", "4e", 0, 0.25, 0.6217], ["Pa", "4c", 0.25, 0.25, 0.25], ["Np", "4a", 0, 0, 0], ["Se", "8h", 0, 0.0249, 0.2439], ["Se", "8i", 0.2312, 0.25, 0.0145]], "relaxed_in": "r²SCAN+rVV10", "starting_structure": "a calculated one from the Alexandria database"}, "ground_state": {"method": "r²SCAN+rVV10", "program": "dft", "energy_above_hull_meV_per_atom": 79, "magnetic_order": "ferromagnetic"}, "notes_on_the_results": {"notes": ["In 10²¹ V/m², Vzz comes out as −11.1 (asymmetry 0.77) at Pa and −15.7 (asymmetry 0.47) at Np. That isn't given as a value, since the f shell may be partly filled, and this calculation can't be relied on for which of its orbitals are filled."]}, "run_times": {"this_property": ["r²SCAN+rVV10 single point with electric field gradients (14 atoms, 128 k-points, spin-polarised): 5.9 min on 16 vCPUs (Intel Xeon)."]}}